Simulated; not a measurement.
{"formula": "Ca2Gd2NiMnO8", "space_group": "Cm", "property": "relaxed structure and formation energy", "method": {"name": "r²SCAN+U (U = 2.4 eV on Ni and 1.7 eV on Mn)", "program": "dft", "known_error": "On oxides and halides with a U in our tests, it missed measured formation enthalpies by 0.03 eV per atom and volumes by 1% on average. Its competing phases and elements may have used any of our builds. Put on one zero, their energies agreed within 0.13 meV per atom in nine of ten, but about one magnetic run in fifty ended in another state."}, "notes": ["A learned potential took the relaxation's first steps, and DFT finished it. No distortion of lower symmetry was looked for, except any that an order of spins or orbitals brings, so the crystal may be unstable against one.", "The hull is built from a list of measured and predicted phases of these elements, in the same method. Most of those were relaxed by a learned potential and then loosely by DFT, which in a few left the potential's cell as it was.", "The energies of the metals with a U, and of O₂, F₂ and Cl₂, each have a shift that is fitted to measured formation enthalpies.", "A label such as Ca1 counts that element's sites, in the structure's order.", "Our list of phases has no other structure of this formula, so none was compared.", "The relaxed crystal is itself among the listed phases, one from the Materials Project.", "In our tests on oxides, the gap in r²SCAN with a U missed measured ones by 0.5 eV on average, and was about as often too wide as too narrow.", "r²SCAN+U can choose the wrong magnetic order, or give one to a crystal that really has none."], "structure": {"cell": {"a": 11.663, "b": 5.258, "c": 5.509, "beta": 90.5}, "sites": [["Ca", "2a", 0, 0, 0], ["Ca", "2a", 0.2113, 0, 0.5106], ["Gd", "2a", 0.494, 0, 0.4621], ["Gd", "2a", 0.7176, 0, 0.9702], ["Ni", "2a", 0.3555, 0, 0.9849], ["Mn", "2a", 0.857, 0, 0.4854], ["O", "2a", 0.0185, 0, 0.4297], ["O", "2a", 0.1837, 0, 0.9255], ["O", "2a", 0.5353, 0, 0.0585], ["O", "2a", 0.685, 0, 0.5508], ["O", "4b", 0.3358, 0.2542, 0.2468], ["O", "4b", 0.3764, 0.2538, 0.7247]], "relaxed_in": "r²SCAN+U (U = 2.4 eV on Ni and 1.7 eV on Mn)", "before_relaxation": {"source": "a calculated one from the Materials Project", "space_group": "Cm", "cell": {"a": 11.725, "b": 5.327, "c": 5.592, "beta": 90.49}, "sites": [["Ca", "2a", 0, 0, 0], ["Ca", "2a", 0.2101, 0, 0.5117], ["Gd", "2a", 0.4929, 0, 0.4589], ["Gd", "2a", 0.7161, 0, 0.9673], ["Ni", "2a", 0.3545, 0, 0.9829], ["Mn", "2a", 0.8559, 0, 0.4836], ["O", "2a", 0.0185, 0, 0.4246], ["O", "2a", 0.1826, 0, 0.9209], ["O", "2a", 0.5353, 0, 0.0606], ["O", "2a", 0.6826, 0, 0.5538], ["O", "4b", 0.3331, 0.2535, 0.2436], ["O", "4b", 0.3769, 0.2526, 0.7233]]}}, "values": {"formation_energy_eV_per_atom": -2.903, "energy_above_hull_meV_per_atom": 44, "band_gap_eV": 1.84, "gap_is_direct": true, "least_direct_gap_eV": 1.84, "density_g_per_cm3": 6.25, "volume_Å3_per_atom": 12.07, "magnetic_order": "ferrimagnetic", "kind_of_order_is_decided_in_this_method": true, "net_moment_μB_per_formula_unit": 5.0, "dimensions_of_bonding": 3, "is_polar": true, "nearest_neighbours_Å": {"Mn–O": 1.86, "Ni–O": 1.98, "Ca–O": 2.18, "Gd–O": 2.18}, "neighbours": {"Ca1 and Ca2": "8 O at 2.18 to 2.69 Å [1 more O at 3.15 to 3.24 Å]", "Gd1 and Gd2": "8 O at 2.18 to 2.67 Å [1 more O at 3.22 to 3.32 Å]", "Ni": "6 O (4 at 1.98, 1 at 2.03 and 1 at 2.13 Å) [NiO₆ octahedron, angles 85 to 95°]", "Mn": "6 O (4 at 1.86, 1 at 1.91 and 1 at 2.04 Å) [MnO₆ octahedron]", "O1": "1 Mn at 1.91 Å, 2 Ca at 2.29 and 2.38 Å and 2 Gd at 2.65 Å", "O2": "1 Ni at 2.03 Å, 2 Ca at 2.18 and 2.31 Å and 2 Gd at 2.67 Å", "O3": "1 Ni at 2.13 Å, 2 Gd at 2.18 and 2.28 Å and 2 Ca at 2.68 Å", "O4": "1 Mn at 2.04 Å, 2 Gd at 2.28 and 2.34 Å and 2 Ca at 2.66 Å", "O5 and O6": "1 Mn at 1.86 Å, 1 Ni at 1.98 Å (Mn–O–Ni 166°), 2 Gd at 2.41 to 2.64 Å and 2 Ca at 2.45 to 2.69 Å"}, "shortest_distances_of_other_pairs_Å": {"Gd–Ni": 3.07, "Gd–Mn": 3.08, "Ca–Ni": 3.1, "Ca–Mn": 3.13, "Ca–Gd": 3.3, "Ca–Ca": 3.67, "Gd–Gd": 3.78, "Ni–Mn": 3.81}, "lowest_mixture_of_other_formulas": [{"formula": "Gd2NiMnO6", "space_group": "P2_1/c", "share_of_atoms": 0.714, "formation_energy_eV_per_atom": -2.809, "structure_is_from": "the Materials Project"}, {"formula": "CaO", "space_group": "Fm-3m", "share_of_atoms": 0.286, "formation_energy_eV_per_atom": -3.293, "structure_is_from": "the Materials Project"}], "energy_above_that_mixture_meV_per_atom": 44}, "notes_on_the_results": {"notes": ["Through its 8 O, Ca1 shares faces with 3 Gd, 2 Ni and 1 Mn, edges with 2 Gd and 1 Mn, and corners with 8 Ca, 2 Gd and 1 Ni. Through its 8 O, Ca2 shares faces with 3 Gd, 1 Ni and 2 Mn, edges with 2 Gd and 1 Ni, and corners with 8 Ca, 2 Gd and 1 Mn. Through its 8 O, Gd1 shares faces with 3 Ca, 1 Ni and 2 Mn, edges with 2 Ca and 1 Ni, and corners with 2 Ca, 8 Gd and 1 Mn. Through its 8 O, Gd2 shares faces with 3 Ca, 2 Ni and 1 Mn, edges with 2 Ca and 1 Mn, and corners with 2 Ca, 8 Gd and 1 Ni. Through its 6 O, Ni shares faces with 3 Ca and 3 Gd, edges with 1 Ca and 1 Gd, and corners with 1 Ca, 1 Gd and 4 Mn. Through its 6 O, Mn shares faces with 3 Ca and 3 Gd, edges with 1 Ca and 1 Gd, and corners with 1 Ca, 1 Gd and 4 Ni.", "The formation energy is relative to fcc Ca, ferromagnetic hcp Gd, Ni's fitted energy, Mn's fitted energy and O₂'s fitted energy.", "Occupations of the d shells' natural orbitals, out of 1 for each spin, with U = 1.7 eV on Mn and 2.4 eV on Ni: Ni, majority 1.00 × 2, 0.99, 0.98, 0.97 and minority 0.99 × 3, 0.18, 0.16; Mn, majority 0.99 × 3, 0.52, 0.51 and minority 0.31, 0.30, 0.14, 0.13 × 2.", "The band gap is direct, at the zone-boundary point k = (0, 0, 0.5). Both edges of the gap belong to the majority spin. Here k is in the reciprocal axes of the conventional cell."]}, "run_times": {"relaxation_and_ground_state": ["The learned potential PET-OMat, first guess at the structure, which DFT may not use (14 atoms): 10 s on 4 vCPUs (AMD EPYC).", "r²SCAN+U single point, 31 runs (spin-polarised): from 23 s (14 atoms, 36 k-points, light settings) to 70 s (14 atoms, 50 k-points) on 4 vCPUs (Intel Xeon), summing to 23 min.", "r²SCAN+U single point, 15 runs (spin-polarised): from 10 s (28 atoms, 18 k-points, light settings) to 80 s (28 atoms, 120 k-points) on 16 vCPUs (Intel Xeon), summing to 5.6 min.", "r²SCAN+U relaxation (14 atoms, 50 k-points, spin-polarised, 6 steps): 21 s on 16 vCPUs (Intel Xeon).", "r²SCAN+U single point with band energies, 3 runs (14 atoms, 240 k-points, spin-polarised): from 25 s (bands at 10 k-points) to 39 s (bands at 37 k-points) on 16 vCPUs (Intel Xeon), summing to 98 s.", "Together these used 3.5 vCPU-hours."]}}